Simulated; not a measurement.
{"formula": "AgGaSe2", "space_group": "I-42d", "property": "core-level binding energy in X-ray photoemission", "of": {"line": "Ga 2p3/2"}, "method": {"name": "HSE06 without the valence electrons' spin–orbit coupling, with a core electron taken out of one atom in a supercell of 64 atoms, and the valence electrons relaxed (ΔSCF)", "program": "dft", "known_error": "In our tests without moments, this calculation in HSE06 put 15 measured lines of elements past Ti too low by 0.4 to 2.8 eV, so only differences between one element's crystals should be set against measurements."}, "notes": ["The hole leaves the supercell charged. The DFT code adds 0.23 eV for its periodic images, with the electrons' permittivity of 7.7 to 7.8 that it gives in r²SCAN.", "Counted from the valence band's top, an energy tells as much of that top as of the atom's charge, and a spectrum that is counted from the Fermi level would lie higher.", "The energies are the calculation's own, with no measured line to set their scale. In the supercell, the DFT code's search for a lower state of the electrons was off. Satellites, vibrations and surfaces are left out.", "The remaining notes are on the crystal's structure and ground state.", "r²SCAN puts Cu's and Ag's filled d levels too high, so such a compound's gap is typically 0.6 to 1.1 eV too narrow, and can close."], "values": {"binding_energy_from_the_valence_band_top_eV": 1113.97, "counted_from": "the valence band's top"}, "structure": {"cell": {"a": 6.016, "c": 10.995}, "sites": [["Ag", "4a", 0, 0, 0], ["Ga", "4b", 0, 0, 0.5], ["Se", "8d", 0.2823, 0.25, 0.125]], "relaxed_in": "r²SCAN", "starting_structure": "a measured one from the Crystallography Open Database"}, "ground_state": {"method": "r²SCAN", "program": "dft", "energy_above_hull_meV_per_atom": 0, "magnetic_order": "none"}, "notes_on_the_results": {"notes": ["The same calculation in plain r²SCAN gives 1119.71 eV. Part of that difference is the core's own, and alike in all of the element's crystals."]}, "run_times": {"this_property": ["HSE06 single point (8 atoms, 72 k-points): 2.3 min on 16 vCPUs (Intel Xeon).", "r²SCAN DFPT permittivity and Born charges with their ground state (8 atoms, 200 k-points, further k-points of its own for the field's response): 35 s on 16 vCPUs (AMD EPYC).", "pydefect, image-charge correction: 2 s on 4 vCPUs (AMD EPYC).", "HSE06 ΔSCF core-level binding energy from a ground state and a spin-polarised core-hole run (64 atoms, 9 k-points): 62 min on 32 vCPUs (Intel Xeon).", "r²SCAN single point (8 atoms, 72 k-points): 9 s on 4 vCPUs (AMD EPYC).", "r²SCAN ΔSCF core-level binding energy from a ground state and a spin-polarised core-hole run (64 atoms, 9 k-points): 3.4 min on 16 vCPUs (Intel Xeon).", "Together these used 34 vCPU-hours."]}}